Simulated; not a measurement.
{"formula": "Li3Zn2PtO6", "space_group": "C2/m", "property": "magnetic ground state among collinear orders", "method": {"name": "r²SCAN", "program": "dft", "known_error": "On oxides and halides that come out as metals without a U in our tests, it told rightly whether a magnet has a net moment or is an antiferromagnet in 25 of 44, and gave moments to 32 of 38 that have no magnetic order. Its competing phases and elements may have used any of our builds. Put on one zero, their energies agreed within 0.13 meV per atom in nine of ten, but about one magnetic run in fifty ended in another state."}, "notes": ["The moments are spins alone, and a site's is that within a sphere whose radius is about 0.4 of its atom's shortest bond.", "A label such as O1 counts that element's sites, in the structure's order.", "The values with spin–orbit coupling rest on a further run, with no atom moved and the spins started along c. All the others leave it out.", "Without a U, r²SCAN can turn an insulating oxide or halide with moments into a metal.", "r²SCAN can give a metal moments that are too large, or that the real one lacks, and can choose the wrong order."], "caution": "Some of these results are doubtful; see the notes after them.", "values": {"magnetic_order": "ferromagnetic", "kind_of_order_is_decided_in_this_method": true, "net_moment_μB_per_formula_unit": 0.98, "magnetisation_T": 0.1, "site_moments_μB": {"Pt": 0.26, "O1": 0.11, "O2": 0.09}, "spin_polarisation_at_fermi_level_percent": -81, "with_spin_orbit": {"sizes_of_spin_moments_μB": {"Pt": 0.17}, "net_spin_moment_μB_per_formula_unit": 0.63}, "without_it_on_the_same_k_points": {"sizes_of_spin_moments_μB": {"Pt": 0.25}, "net_spin_moment_μB_per_formula_unit": 0.97}, "list_of_orders": [{"order": "parallel spins", "energy_meV_per_magnetic_atom": 0}, {"order": "spins opposed in all of the Pt–Pt pairs at 5.08 Å", "energy_meV_per_magnetic_atom": 6.1}, {"order": "no moments", "energy_meV_per_magnetic_atom": 24}]}, "structure": {"cell": {"a": 5.222, "b": 9.022, "c": 5.082, "beta": 110.36}, "sites": [["Li", "2a", 0, 0, 0], ["Li", "4g", 0, 0.3349, 0], ["Zn", "4h", 0, 0.1672, 0.5], ["Pt", "2d", 0, 0.5, 0.5], ["O", "4i", 0.2603, 0, 0.7315], ["O", "8j", 0.2372, 0.341, 0.736]], "relaxed_in": "r²SCAN", "starting_structure": "a calculated one from the Alexandria database"}, "ground_state": {"method": "r²SCAN", "program": "dft", "energy_above_hull_meV_per_atom": 19}, "notes_on_the_results": {"notes": ["By their coarse meshes of k-points, the list's energies can be several meV off.", "The polarisation is averaged over about 0.1 eV, and is negative since it favours the minority spin.", "This is the lowest state found from seven collinear starts. The list's distances and energies, per Pt, are from rougher runs with fewer k-points, on the structure relaxed from parallel spins. With the two compared states relaxed and with the full k-points, the best other state lies 5.6 meV per Pt higher.", "The ground state's Fermi level lies about 0.4 eV below a gap of about 2.5 eV, with 1 hole between them for every 12 atoms. The majority spin has a gap of 2.89 eV, with the Fermi level within 0.05 eV of its lower edge.", "Spin–orbit coupling takes the ground state's density of states at the Fermi level from 0.41 to 0.54 per eV per atom."]}}